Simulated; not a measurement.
{"fragment": "Co(CH2CHCH2)", "formula": "CoC3H5", "face": "CoAl(110)", "about": "Part of a network of reactions for the thermal atomic layer deposition of CoAl on itself. The slab was cut from the crystal at rev-vdW-DF2's lattice (a = 2.839 Å), and is 6.2 Å thick, with its lowest 50% of atoms held and Al and Co outermost. It's the face that NiAl and RhAl have lowest in rev-vdW-DF2, and its surface energy is 5% above that of CoAl's own lowest, (210), at the middle of the film's range of chemical potentials. In rev-vdW-DF2's tests of this slab with Cl, CO and an adatom, a finer k-mesh than the energies' moved an energy of adsorption by up to 0.02 eV (0.8%), a wider cell (where the site was the same) by 0.006 eV (0.3%), and more held layers by 0.04 eV (1.9%), where the percentages are of those energies' mean size. The clean slab has no moment in rev-vdW-DF2, but r²SCAN+rVV10 has a magnetic state that is 41 meV an atom lower, which isn't used.", "method": "Plane-wave PAW DFT. rev-vdW-DF2 made the structures and vibrations, from starts that learned potentials proposed, and r²SCAN+rVV10, optB88-vdW and RPBE are single points on those structures. optB88-vdW is close kin to rev-vdW-DF2, so their agreement shows little, and RPBE has no dispersion, so it binds large fragments too weakly. A star marks what is adsorbed. Each fragment is alone in its cell on a clean face, where a film that grows is crowded and rough. Energies are electronic, with no zero-point energy unless they say so. The slab is Al32Co32, with its lowest 32 atoms held, in a cell of 0.91 nm² by 22.5 Å, with a dipole correction. Its k-mesh is 2×2 shifted for structures and 3×3 shifted for energies, which are extrapolated from a Gaussian smearing of 0.2 eV. Each energy had a search for lower electronic states. rev-vdW-DF2's also tested for a magnet, and the other methods have spin only where it found one. Free molecules and solids were relaxed in rev-vdW-DF2 too, in cells and meshes of their own, and each method has one cutoff for them and the slab. Atoms count as bonded within 1.22 times the sum of their covalent radii plus 0.1 Å, and hollows of different stacking aren't told apart. Wavenumbers are with the slab held still, so by the reduced mass the stretch of a bond to one of its atoms is too low, by up to about half where that atom is much the lighter.", "search": "The learned potential PET-MAD relaxed 112 starts, which were made by docking it at random sites. It then tried 64 changes to the lowest. Another learned potential relaxed 144 more starts. DFT relaxed 5 of the proposed structures.", "known_errors": ["Against 9 binding energies of H, O and small molecules on Ru, Rh and Ir, derived from measurements, the mean absolute error was 0.33 eV (29% of the mean size) in rev-vdW-DF2, 0.49 (43%) in r²SCAN+rVV10, 0.33 (29%) in optB88-vdW and 0.29 (25%) in RPBE. In rev-vdW-DF2, all of them were too strong. RPBE's error is mostly that of NH₃ and two alkanes, which it binds too weakly or not at all. In rev-vdW-DF2, 7 differences between them of over 0.2 eV (0.61 on average) were 25% off, and 100% had the right sign. So rev-vdW-DF2 missed our pass mark (0.2 eV and 25%, with differences under 50% off and 85% right in sign). Trends between faces are barely tested. No measured case had a halogen, a precursor or a large ligand, or was on Mo or a compound.", "In all 26 whole reactions that were checked against tabulated enthalpies (of metal halides, carbonyls and RuO₄), all four methods put the way from the gaseous precursor to the film too far uphill, by a mean 1.6 to 1.9 eV a molecule (47% to 57% of the mean size). Their spread doesn't show this error, and how it's shared among the steps is unknown.", "A random 75 early fragments were searched again, about three times as hard and from another seed. In rev-vdW-DF2 that found a state over 0.1 eV lower (3% of a mean formation energy) in 6 of them, by at most 0.8 eV. The larger ones among them had had about 50 to 65 starts on PET-MAD, where later ones have 112."], "first_starts_that_became_something_else_on_PET-MAD": {"CoH(CH2CHCH)*": 6, "Co(CH2CCH2)* + H*": 5, "Co(CH2CHCH)* + H*": 4, "CoH2(CH2CCH)*": 1}, "formation_energy_eV": {"reaction": "Co(solid) + 3 CH4(g) → Co(CH2CHCH2)* + 3.5 H2(g)", "rev-vdW-DF2": 2.96, "optB88-vdW": 2.89, "RPBE": 3.57, "range": "0.68 eV, 22% of their mean size (0.07 eV without RPBE)", "signs": "agree"}, "in_rev-vdW-DF2": {"bonded": "Co to 2 Al and 2 Co", "bonds_to_the_slab_Å": {"Co1–Co(s)": [2.22, 2.28], "Co1–Al(s)": [2.59, 2.59]}, "own_bonds_Å": {"Co1–C2": 2.05, "C2–H3": 1.09, "C2–H4": 1.1, "Co1–C5": 2.02, "C2–C5": 1.41, "C5–H6": 1.09, "Co1–C7": 2.05, "C5–C7": 1.41, "C7–H8": 1.09, "C7–H9": 1.1}, "bader_charge_e": -0.27, "bader_charges_e": {"Co1": -0.1, "C2": -0.16, "H3": 0.04, "H4": 0.04, "C5": -0.08, "H6": 0.05, "C7": -0.16, "H8": 0.04, "H9": 0.04}, "work_function_eV": {"clean": 5.0, "with_it": 4.34}, "d_band_centre_of_the_bonded_atoms_when_clean_eV": -0.72, "moment_of_the_cell_μB": 2.37, "largest_move_of_a_slab_atom_Å": 0.07, "wavenumbers_cm-1": "55 61 64 137 147 167 339 361 396 460 656 711 874 893 895 944 1003 1205 1207 1373 1446 1479 3008 3011 3045 3110 3111", "poses_and_their_eV_above_it_on_the_structures_mesh": [["Co to 2 Al and 2 Co", 0.0], ["Co to 2 Al and 2 Co; C to 1 Al and 2 Co", 0.09], ["Co to 2 Al and 2 Co; C to 1 Co", 0.52]], "structure_Å": "Co1 0.00 0.00 1.59; C2 0.93 -0.78 3.24; H3 2.02 -0.87 3.29; H4 0.38 -1.73 3.31; C5 0.30 0.44 3.54; H6 0.92 1.33 3.70; C7 -1.07 0.61 3.23; H8 -1.53 1.60 3.28; H9 -1.76 -0.24 3.31; Al(s) -1.72 1.14 0.04; Al(s) 1.66 -1.25 0.04; Co(s) 0.79 1.12 -0.16; Co(s) -0.84 -1.20 -0.15"}, "doubts": ["Some of these results are doubtful; see the notes after them."], "notes_on_the_results": {"doubts": ["It has a moment, but r²SCAN+rVV10 would make the whole slab a magnet. So that method ran without spin, and its energy includes rev-vdW-DF2's change with spin, of -0.08 eV.", "It had the program's warning on its electronic state: lower energy magnetic state.", "The solid metal has r²SCAN+rVV10's own change with spin, which is larger than rev-vdW-DF2's. So no energy against it is given in that method where the surface takes rev-vdW-DF2's."]}, "run_times": ["a search for a fragment's poses with the learned potential PET-MAD (73 atoms): 535 s on 16 vCPUs (AMD EPYC).", "relaxations with a learned potential, and not DFT (73 atoms): 12 s on one shared H100.", "rev-vdW-DF2 relaxation of a slab, 6 runs (64 to 73 atoms): 17 to 374 s each on 16 vCPUs (AMD EPYC).", "rev-vdW-DF2 single point on a slab, with a search for lower electronic states, 5 runs (64 to 73 atoms): 11 to 521 s each on 16 vCPUs (AMD EPYC).", "r²SCAN+rVV10 single point on a slab, with a search for lower electronic states, 2 runs (64 to 73 atoms): 62 to 128 s each on 16 vCPUs (AMD EPYC).", "optB88-vdW single point on a slab, with a search for lower electronic states, 2 runs (64 to 73 atoms): 23 to 268 s each on 16 vCPUs (AMD EPYC).", "RPBE single point on a slab, with a search for lower electronic states, 2 runs (64 to 73 atoms): 15 to 810 s each on 16 vCPUs (AMD EPYC).", "rev-vdW-DF2 force constants of an adsorbate by finite differences in the DFT code, 2 runs (73 atoms): 436 to 647 s each on 16 vCPUs (AMD EPYC)."]}